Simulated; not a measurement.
{"subject": "A step of wet etching: the Hf–O bond of Hf(OH)₃–OTi(OH)₃, attacked in water by HF₂⁻, with 3 further water molecules", "context": "The cluster is a free molecule that stands for one site of doped or mixed HfO₂, with no lattice to hold it. A metal starts with at most four neighbours here, fewer than it has in many solids, and so may react far more easily than its film. Its levels include its uptake of water, which is taken to be fast, so they aren't like for like with a nonmetal's. It can take up only the case's own few waters, which it shares with any second metal, so it may still have too few. The etchant is met in buffered and dilute HF. Clusters and etchants are crossed systematically, so this needn't be a workable etch, and one step's rate isn't a film's etch rate.", "cluster_smiles": "[OH][Ti]([OH])([OH])[O:2][Hf:1]([OH])([OH])[OH]", "etchant_smiles": "[F-:3].F", "numbered_atoms": "1 is the centre, 2 leaves it, and 3 or an atom like it attacks. Protons on N, O, S and halogens are free to move, so the names are of the starting forms.", "total_charge": -1, "method": {"search": "A learned potential (OrbMol-v2), with a correction for the solvent that we fitted to DFT, searched at random for the complexes, intermediates and saddles, with protons passing directly or by way of the other molecules. It kept only paths on which the named etchant breaks the named bond, though a water may bind the centre too, and which leave the cluster's other bonds whole. So an attack by another of the molecules, on another bond or on a capping group may be faster. It also left out structures with a further bridge to a metal, which can be much lower. Most of that search ran on a quicker network that we taught to copy the potential, which then refined the lowest. A second search tried more of the waters on each metal, and other ways of sharing them and their protons, at the minima and saddles of the likelier paths, and a third did so again at those that then seemed to decide the barrier. DFT converged those that seemed clearly lower, and ωB97M-V chose among them. B3LYP-D4 binds each of a metal's ligands about 10 kJ/mol more weakly than ωB97M-V. That, and its liking for H₃O⁺, were then allowed for in choosing those forms, the paths and the side wells. All structures are closed shells, so no path by way of radicals, or of the solid's own electrons and holes, was searched.", "structures_and_vibrations": "B3LYP-D4 in PySCF, in a C-PCM continuum of water with SMD's radii (but at least 2 Å for metals), then converged the lowest candidates, followed each saddle downhill to both its ends by relaxations in short steps, and gave the vibrations, by differences of its forces. Its basis is def2-SVP on H to F, and def2-TZVP on heavier atoms without the main groups' f functions, with diffuse functions on N, chalcogens and halogens. Every structure, vibration and energy here is from DFT or beyond. ", "energies": "Final energies are single points by PySCF, in the def2-TZVPD basis with density fitting, in SMD's continuum of water at 25 °C, with SMD18's radii for Br and I and at least 2 Å for each metal. Elements past Kr have def2's scalar-relativistic core potentials, and there is no other relativity, no spin–orbit coupling and no counterpoise correction. The second continuum is C-PCM, with 1.2 times the van der Waals radii (1.32 Å for H, and at least 2.4 Å for metals) and no surface tensions. The values in a vacuum are on the same structures. There most ions with two or more negative charges don't bind their last electrons, which only the basis holds in. CCSD(T) is a composite estimate of its basis limit in a vacuum, with ωB97M-V's solvation energy added: Hartree–Fock in quadruple zeta, MP2's correlation extrapolated from triple and quadruple zeta (both by PySCF), and Psi4's DLPNO-CCSD(T) less its local MP2 in triple zeta, with its normal cut-offs, but for a tight one on pairs and looser ones on triples. The bases are jun-cc-pV(n+d)Z for H, B to F and Al to Cl, cc-pwCVnZ for the d block, and aug-cc-pwCVnZ less its highest diffuse shell for the heavier p block, with core potentials from Cu on. The d block's outer cores and the heavier p block's d shells are correlated, and other cores are frozen. On 14 small reactions of ours, the local approximation was 0.014 eV (0.6% of their mean size) from canonical CCSD(T) on average, and at most 0.04 eV (3%), and bound every complex a little too weakly.", "charges_and_bond_orders": "Charges, Wiberg's bond orders (both in intrinsic atomic orbitals) and frontier levels are ωB97M-V's in SMD. Atoms are numbered by their lines in that point's own structure, and angles are in degrees.", "free_energies": "A free energy adds to each method's energy the zero-point and thermal terms of a rigid rotor and harmonic oscillator, with Grimme's free-rotor entropy for soft modes, at 1 mol/L. Each state is the lowest arrangement that was found for it, with no symmetry number or entropy of conformers, so values are for one bond. Changes of conformer and of hydrogen bonds, the moves of protons away from an intermediate's centre or within the reactants' and products' complexes, and a metal's uptake of water are all taken to be fast.", "barriers_and_rates": "The barrier is the largest rise in free energy along the path, from the separate reactants, their complex, or any intermediate that is reached before that rise's top. B3LYP-D4, with estimated thermal terms, judges which minima off the path are so reached. But where such a minimum seemed deep enough to raise the barrier, and its way in lay within about 30 kJ/mol of that top, ωB97M-V at 25 °C settles it for all methods. Every method's barrier is along the path that is lowest by ωB97M-V, which needn't be its own lowest. Rates are Eyring's, with no tunnelling or recrossing. The continuum is that of pure water at 25 °C at every temperature, which is a rough stand-in for a hot or concentrated bath, and its own entropy is counted in the energy. Bringing molecules together costs a gas's entropy here, so a barrier from the separate reactants probably grows too fast with temperature, by roughly 15 kJ/mol in 100 K, and these rates give no reliable activation energy."}, "known_errors": "These calculations missed their check against measurements, in every method. On 31 measured rates of molecules in water, ωB97M-V's barriers are 13 kJ/mol (17%) off on average, which is over a hundredfold in rate. It orders 49 of 53 clearly different pairs of molecules' rates rightly, but its differences are about as far off as the measured ones are large. Against 19 etch rates of Si, Ge and their compounds, each taken as one site's barrier, it's 27 kJ/mol (30%) off, and orders only 16 of 21 clear pairs rightly, so it doesn't predict selectivities. Its 22 activation energies are 30 kJ/mol (51%) too low on average. No molecule tested an oxidation, fluoride's attack on Si, or any bond of Si or Ge but Si–O, and nothing tested HfO₂, ZrO₂, a low-k film or any III–V compound but AlN. For metals, ωB97M-V's barriers are 15 kJ/mol (29%) too low on average for eight exchanges on dissolved Al and Ga. Against nine etch rates of metals' oxides they are 44 (54%) too low, and order only 8 of 14 clear pairs rightly. In our own tests, three new searches in place of the one, with an earlier and less thorough way of following them up, moved 102 barriers by 4 kJ/mol (6%) on average, 13 of them by over 10, and by at most 26. Converging and vibrating the structures again in a triple-zeta basis on every atom moved 21 smaller cases' barriers by 1.2 kJ/mol (1.4%) on average, and by at most 4. The forces leave out the grid's response. Adding it, on a finer grid, moved 34 structures' free energies by 0.3 kJ/mol on average (0.4% of a typical barrier), and by at most 3.", "separate_reactants": {"about": "The zero of every level is the cluster alone at 1 mol/L, and the etchant together with its waters at 1 mol/L, each in the continuum. Its metal has taken up no more water there, so the other levels include any that it then binds. The etchant's waters are arranged as in a further search, for forms with fewer hydrogen bonds, whose softer vibrations lower the free energy. ", "cluster": {"centre": "Hf6", "centre's_charge": 1.89, "centre's_neighbours": [{"atoms": "Hf6–O5", "group": "O(Ti), which leaves", "length_ang": 1.998, "bond_order": 0.81, "charge": -0.8, "hydrogen_bonds_accepted": 0}, {"atoms": "Hf6–O7", "group": "OH", "length_ang": 1.988, "bond_order": 0.88, "charge": -0.87, "hydrogen_bonds_accepted": 0, "angle_from_the_leaving_atom": 112}, {"atoms": "Hf6–O8", "group": "OH", "length_ang": 1.979, "bond_order": 0.9, "charge": -0.86, "hydrogen_bonds_accepted": 0, "angle_from_the_leaving_atom": 114}, {"atoms": "Hf6–O9", "group": "OH", "length_ang": 2.001, "bond_order": 0.81, "charge": -0.85, "hydrogen_bonds_accepted": 1, "angle_from_the_leaving_atom": 101}], "highest_filled_eV": -10.966, "lowest_empty_eV": 0.52}, "etchant_with_its_waters": {"molecules": "HF₂⁻ + 3 H₂O", "highest_filled_eV": -11.33, "imaginary_modes_counted_as_real_per_cm": ["52i"]}}, "mechanism": "binding first: the metal takes a new group, beside its waters or in place of one, and the bond breaks afterwards", "lowest_path_found": [{"point": "the reactants' complex", "molecules": "HfTiH₁₁O₉⁺ + 2 F⁻ + H₂O", "free_energy_at_25_C_kJ_per_mol": {"ωB97M-V": -51.0, "PBE0-D3(BJ)": -42.9, "r²SCAN-D4": -61.6, "LC-ωPBE-D3(BJ)": -46.5, "ωB97M-V in C-PCM": -80.3}, "energy_without_thermal_terms_by_ωB97M-V_kJ_per_mol": -157.6, "centre": "Hf6", "centre's_charge": 1.73, "centre's_neighbours": [{"atoms": "Hf6–O5", "group": "O(Ti), which leaves", "length_ang": 2.038, "bond_order": 0.73, "charge": -0.77, "hydrogen_bonds_accepted": 0}, {"atoms": "Hf6–O7", "group": "OH", "length_ang": 1.999, "bond_order": 0.87, "charge": -0.85, "hydrogen_bonds_accepted": 0, "angle_from_the_leaving_atom": 101}, {"atoms": "Hf6–O8", "group": "OH₂", "length_ang": 2.257, "bond_order": 0.37, "charge": -0.73, "hydrogen_bonds_accepted": 0, "angle_from_the_leaving_atom": 162}, {"atoms": "Hf6–O9", "group": "OH", "length_ang": 2.002, "bond_order": 0.87, "charge": -0.86, "hydrogen_bonds_accepted": 0, "angle_from_the_leaving_atom": 99}, {"atoms": "Hf6–O12", "group": "OH₂", "length_ang": 2.287, "bond_order": 0.34, "charge": -0.74, "hydrogen_bonds_accepted": 0, "angle_from_the_leaving_atom": 86}, {"atoms": "Hf6–O14", "group": "OH₂", "length_ang": 2.238, "bond_order": 0.39, "charge": -0.74, "hydrogen_bonds_accepted": 0, "angle_from_the_leaving_atom": 89}]}, {"point": "saddle 1", "what": "Between the two ends of its descents, Hf6–F11 forms.", "unstable_mode_per_cm": "117i", "that_mode_mostly_changes": ["Hf6–F11"], "free_energy_at_25_C_kJ_per_mol": {"ωB97M-V": -11.6, "PBE0-D3(BJ)": 7.2, "r²SCAN-D4": -20.2, "LC-ωPBE-D3(BJ)": -2.5, "ωB97M-V in C-PCM": -46.8}, "energy_without_thermal_terms_by_ωB97M-V_kJ_per_mol": -119.5, "centre": "Hf6", "centre's_charge": 1.72, "centre's_neighbours": [{"atoms": "Hf6–O5", "group": "O(Ti), which leaves", "length_ang": 2.054, "bond_order": 0.68, "charge": -0.79, "hydrogen_bonds_accepted": 0}, {"atoms": "Hf6–O7", "group": "OH", "length_ang": 2.024, "bond_order": 0.8, "charge": -0.89, "hydrogen_bonds_accepted": 0, "angle_from_the_leaving_atom": 157}, {"atoms": "Hf6–O8", "group": "OH₂", "length_ang": 2.285, "bond_order": 0.34, "charge": -0.72, "hydrogen_bonds_accepted": 0, "angle_from_the_leaving_atom": 83}, {"atoms": "Hf6–O9", "group": "OH₂", "length_ang": 2.326, "bond_order": 0.31, "charge": -0.74, "hydrogen_bonds_accepted": 0, "angle_from_the_leaving_atom": 84}, {"atoms": "Hf6–F11", "group": "F", "length_ang": 2.861, "bond_order": 0.1, "charge": -0.69, "hydrogen_bonds_accepted": 3, "angle_from_the_leaving_atom": 76}, {"atoms": "Hf6–O12", "group": "OH₂", "length_ang": 2.182, "bond_order": 0.47, "charge": -0.73, "hydrogen_bonds_accepted": 0, "angle_from_the_leaving_atom": 94}, {"atoms": "Hf6–O13", "group": "OH", "length_ang": 2.003, "bond_order": 0.88, "charge": -0.85, "hydrogen_bonds_accepted": 0, "angle_from_the_leaving_atom": 101}]}, {"point": "intermediate 1", "what": "an intermediate with the bond whole, and a new group other than water on the metal", "molecules": "HfTiH₉O₈F + F⁻ + 2 H₂O", "free_energy_at_25_C_kJ_per_mol": {"ωB97M-V": -81.7, "PBE0-D3(BJ)": -70.7, "r²SCAN-D4": -86.4, "LC-ωPBE-D3(BJ)": -77.4, "ωB97M-V in C-PCM": -119.9}, "energy_without_thermal_terms_by_ωB97M-V_kJ_per_mol": -181.9, "centre": "Hf6", "centre's_charge": 1.73, "centre's_neighbours": [{"atoms": "Hf6–O5", "group": "O(Ti), which leaves", "length_ang": 2.107, "bond_order": 0.58, "charge": -0.78, "hydrogen_bonds_accepted": 0}, {"atoms": "Hf6–O7", "group": "OH", "length_ang": 2.012, "bond_order": 0.84, "charge": -0.87, "hydrogen_bonds_accepted": 0, "angle_from_the_leaving_atom": 94}, {"atoms": "Hf6–O8", "group": "OH₂", "length_ang": 2.275, "bond_order": 0.35, "charge": -0.75, "hydrogen_bonds_accepted": 0, "angle_from_the_leaving_atom": 85}, {"atoms": "Hf6–O9", "group": "OH", "length_ang": 2.023, "bond_order": 0.8, "charge": -0.89, "hydrogen_bonds_accepted": 0, "angle_from_the_leaving_atom": 167}, {"atoms": "Hf6–F10", "group": "F", "length_ang": 2.002, "bond_order": 0.66, "charge": -0.59, "hydrogen_bonds_accepted": 0, "angle_from_the_leaving_atom": 91}, {"atoms": "Hf6–O12", "group": "OH₂", "length_ang": 2.283, "bond_order": 0.34, "charge": -0.75, "hydrogen_bonds_accepted": 0, "angle_from_the_leaving_atom": 84}]}, {"point": "saddle 2", "what": "Between the two ends of its descents, Hf6–F11 forms.", "unstable_mode_per_cm": "98i", "that_mode_mostly_changes": ["Hf6–F11"], "free_energy_at_25_C_kJ_per_mol": {"ωB97M-V": -55.0, "PBE0-D3(BJ)": -37.8, "r²SCAN-D4": -59.6, "LC-ωPBE-D3(BJ)": -46.1, "ωB97M-V in C-PCM": -91.3}, "energy_without_thermal_terms_by_ωB97M-V_kJ_per_mol": -166.8, "centre": "Hf6", "centre's_charge": 1.72, "centre's_neighbours": [{"atoms": "Hf6–O5", "group": "O(Ti), which leaves", "length_ang": 2.08, "bond_order": 0.61, "charge": -0.76, "hydrogen_bonds_accepted": 0}, {"atoms": "Hf6–O7", "group": "OH", "length_ang": 2.033, "bond_order": 0.8, "charge": -0.89, "hydrogen_bonds_accepted": 0, "angle_from_the_leaving_atom": 97}, {"atoms": "Hf6–O8", "group": "OH", "length_ang": 2.034, "bond_order": 0.8, "charge": -0.89, "hydrogen_bonds_accepted": 0, "angle_from_the_leaving_atom": 98}, {"atoms": "Hf6–F10", "group": "F", "length_ang": 2.013, "bond_order": 0.62, "charge": -0.61, "hydrogen_bonds_accepted": 0, "angle_from_the_leaving_atom": 157}, {"atoms": "Hf6–F11", "group": "F", "length_ang": 2.789, "bond_order": 0.13, "charge": -0.69, "hydrogen_bonds_accepted": 3, "angle_from_the_leaving_atom": 81}, {"atoms": "Hf6–O12", "group": "OH₂", "length_ang": 2.312, "bond_order": 0.32, "charge": -0.74, "hydrogen_bonds_accepted": 0, "angle_from_the_leaving_atom": 85}, {"atoms": "Hf6–O14", "group": "OH₂", "length_ang": 2.313, "bond_order": 0.32, "charge": -0.74, "hydrogen_bonds_accepted": 0, "angle_from_the_leaving_atom": 85}]}, {"point": "intermediate 2", "what": "an intermediate with the bond whole, and a new group other than water on the metal", "molecules": "HfTiH₇O₇F₂⁻ + 3 H₂O", "free_energy_at_25_C_kJ_per_mol": {"ωB97M-V": -114.3, "PBE0-D3(BJ)": -101.1, "r²SCAN-D4": -118.1, "LC-ωPBE-D3(BJ)": -108.2, "ωB97M-V in C-PCM": -160.4}, "energy_without_thermal_terms_by_ωB97M-V_kJ_per_mol": -216.8, "centre": "Hf6", "centre's_charge": 1.76, "centre's_neighbours": [{"atoms": "Hf6–O5", "group": "O(Ti), which leaves", "length_ang": 2.084, "bond_order": 0.62, "charge": -0.78, "hydrogen_bonds_accepted": 0}, {"atoms": "Hf6–O7", "group": "OH", "length_ang": 2.077, "bond_order": 0.67, "charge": -0.87, "hydrogen_bonds_accepted": 1, "angle_from_the_leaving_atom": 92}, {"atoms": "Hf6–O8", "group": "OH", "length_ang": 2.096, "bond_order": 0.63, "charge": -0.89, "hydrogen_bonds_accepted": 1, "angle_from_the_leaving_atom": 89}, {"atoms": "Hf6–F10", "group": "F", "length_ang": 2.027, "bond_order": 0.61, "charge": -0.62, "hydrogen_bonds_accepted": 0, "angle_from_the_leaving_atom": 176}, {"atoms": "Hf6–F11", "group": "F", "length_ang": 2.003, "bond_order": 0.66, "charge": -0.59, "hydrogen_bonds_accepted": 0, "angle_from_the_leaving_atom": 91}, {"atoms": "Hf6–O14", "group": "OH₂", "length_ang": 2.272, "bond_order": 0.35, "charge": -0.73, "hydrogen_bonds_accepted": 0, "angle_from_the_leaving_atom": 89}]}, {"point": "saddle 3", "what": "Between the two ends of its descents, H18 moves from O7 to O13 and H20 moves from O13 to O5.", "unstable_mode_per_cm": "694i", "that_mode_mostly_changes": ["O13–H20", "O5–H20"], "free_energy_at_25_C_kJ_per_mol": {"ωB97M-V": -70.0, "PBE0-D3(BJ)": -49.7, "r²SCAN-D4": -81.4, "LC-ωPBE-D3(BJ)": -61.8, "ωB97M-V in C-PCM": -115.4}, "energy_without_thermal_terms_by_ωB97M-V_kJ_per_mol": -169.1, "centre": "Hf6", "centre's_charge": 1.77, "centre's_neighbours": [{"atoms": "Hf6–O5", "group": "OH(Ti), which leaves", "length_ang": 2.107, "bond_order": 0.57, "charge": -0.84, "hydrogen_bonds_accepted": 0}, {"atoms": "Hf6–O7", "group": "OH₂", "length_ang": 2.301, "bond_order": 0.33, "charge": -0.73, "hydrogen_bonds_accepted": 0, "angle_from_the_leaving_atom": 81}, {"atoms": "Hf6–O8", "group": "OH", "length_ang": 2.048, "bond_order": 0.73, "charge": -0.86, "hydrogen_bonds_accepted": 1, "angle_from_the_leaving_atom": 95}, {"atoms": "Hf6–F10", "group": "F", "length_ang": 2.031, "bond_order": 0.61, "charge": -0.62, "hydrogen_bonds_accepted": 0, "angle_from_the_leaving_atom": 93}, {"atoms": "Hf6–F11", "group": "F", "length_ang": 2.021, "bond_order": 0.63, "charge": -0.61, "hydrogen_bonds_accepted": 0, "angle_from_the_leaving_atom": 164}, {"atoms": "Hf6–O14", "group": "OH", "length_ang": 2.076, "bond_order": 0.65, "charge": -0.87, "hydrogen_bonds_accepted": 1, "angle_from_the_leaving_atom": 87}], "other_changing_bonds": [{"atoms": "O5–H20", "length_ang": 1.148, "bond_order": 0.47}, {"atoms": "O7–H18", "length_ang": 1.021, "bond_order": 0.66}, {"atoms": "O13–H20", "length_ang": 1.284, "bond_order": 0.36}]}, {"point": "intermediate 3", "what": "an intermediate with the bond whole, and a new group other than water on the metal", "molecules": "HfTiH₁₁O₉F₂⁻ + H₂O", "free_energy_at_25_C_kJ_per_mol": {"ωB97M-V": -100.4, "PBE0-D3(BJ)": -69.4, "r²SCAN-D4": -93.8, "LC-ωPBE-D3(BJ)": -92.9, "ωB97M-V in C-PCM": -136.2}, "energy_without_thermal_terms_by_ωB97M-V_kJ_per_mol": -206.4, "centre": "Hf6", "centre's_charge": 1.79, "centre's_neighbours": [{"atoms": "Hf6–O5", "group": "OH(Ti), which leaves", "length_ang": 2.142, "bond_order": 0.51, "charge": -0.83, "hydrogen_bonds_accepted": 0}, {"atoms": "Hf6–O7", "group": "OH", "length_ang": 2.069, "bond_order": 0.66, "charge": -0.88, "hydrogen_bonds_accepted": 1, "angle_from_the_leaving_atom": 91}, {"atoms": "Hf6–O8", "group": "OH", "length_ang": 2.045, "bond_order": 0.74, "charge": -0.86, "hydrogen_bonds_accepted": 1, "angle_from_the_leaving_atom": 92}, {"atoms": "Hf6–F10", "group": "F", "length_ang": 2.03, "bond_order": 0.61, "charge": -0.62, "hydrogen_bonds_accepted": 0, "angle_from_the_leaving_atom": 91}, {"atoms": "Hf6–F11", "group": "F", "length_ang": 2.015, "bond_order": 0.65, "charge": -0.6, "hydrogen_bonds_accepted": 0, "angle_from_the_leaving_atom": 166}, {"atoms": "Hf6–O14", "group": "OH₂", "length_ang": 2.278, "bond_order": 0.35, "charge": -0.73, "hydrogen_bonds_accepted": 0, "angle_from_the_leaving_atom": 79}]}, {"point": "saddle 4", "what": "Between the two ends of its descents, Hf6–O5 breaks.", "unstable_mode_per_cm": "42i", "that_mode_mostly_changes": ["O5–Hf6"], "free_energy_at_25_C_kJ_per_mol": {"ωB97M-V": -45.1, "PBE0-D3(BJ)": -37.6, "r²SCAN-D4": -54.6, "LC-ωPBE-D3(BJ)": -38.7, "ωB97M-V in C-PCM": -77.0}, "energy_without_thermal_terms_by_ωB97M-V_kJ_per_mol": -142.4, "centre": "Hf6", "centre's_charge": 1.83, "centre's_neighbours": [{"atoms": "Hf6–O5", "group": "OH(Ti), which leaves", "length_ang": 3.316, "bond_order": 0.05, "charge": -0.78, "hydrogen_bonds_accepted": 0}, {"atoms": "Hf6–O7", "group": "OH", "length_ang": 2.032, "bond_order": 0.73, "charge": -0.86, "hydrogen_bonds_accepted": 1, "angle_from_the_leaving_atom": 75}, {"atoms": "Hf6–O8", "group": "OH", "length_ang": 2.073, "bond_order": 0.66, "charge": -0.88, "hydrogen_bonds_accepted": 1, "angle_from_the_leaving_atom": 85}, {"atoms": "Hf6–F10", "group": "F", "length_ang": 2.015, "bond_order": 0.62, "charge": -0.62, "hydrogen_bonds_accepted": 0, "angle_from_the_leaving_atom": 69}, {"atoms": "Hf6–F11", "group": "F", "length_ang": 2.058, "bond_order": 0.56, "charge": -0.6, "hydrogen_bonds_accepted": 1, "angle_from_the_leaving_atom": 82}, {"atoms": "Hf6–O14", "group": "OH", "length_ang": 1.993, "bond_order": 0.88, "charge": -0.86, "hydrogen_bonds_accepted": 0, "angle_from_the_leaving_atom": 175}]}, {"point": "the products' complex", "molecules": "HfH₅O₄F₂⁻ + TiH₆O₅ + H₂O", "free_energy_at_25_C_kJ_per_mol": {"ωB97M-V": -86.6, "PBE0-D3(BJ)": -67.2, "r²SCAN-D4": -87.6, "LC-ωPBE-D3(BJ)": -84.0, "ωB97M-V in C-PCM": -126.5}, "energy_without_thermal_terms_by_ωB97M-V_kJ_per_mol": -186.1, "centre": "Hf6", "centre's_charge": 1.77, "centre's_neighbours": [{"atoms": "Hf6–O5", "group": "OH₂(Ti), which leaves", "length_ang": 4.201, "bond_order": 0, "charge": -0.75, "hydrogen_bonds_accepted": 0}, {"atoms": "Hf6–O7", "group": "OH₂", "length_ang": 2.268, "bond_order": 0.36, "charge": -0.73, "hydrogen_bonds_accepted": 0}, {"atoms": "Hf6–O8", "group": "OH", "length_ang": 2.108, "bond_order": 0.59, "charge": -0.86, "hydrogen_bonds_accepted": 1}, {"atoms": "Hf6–F10", "group": "F", "length_ang": 2.031, "bond_order": 0.6, "charge": -0.62, "hydrogen_bonds_accepted": 0}, {"atoms": "Hf6–F11", "group": "F", "length_ang": 2.028, "bond_order": 0.62, "charge": -0.62, "hydrogen_bonds_accepted": 0}, {"atoms": "Hf6–O12", "group": "OH", "length_ang": 2.03, "bond_order": 0.8, "charge": -0.9, "hydrogen_bonds_accepted": 0}, {"atoms": "Hf6–O14", "group": "OH", "length_ang": 2.097, "bond_order": 0.6, "charge": -0.87, "hydrogen_bonds_accepted": 1}], "imaginary_modes_counted_as_real_per_cm": ["49i"]}], "barrier": {"at_25_C_kJ_per_mol": {"ωB97M-V": 69.2, "PBE0-D3(BJ)": 63.5, "r²SCAN-D4": 63.5, "LC-ωPBE-D3(BJ)": 69.5, "ωB97M-V in C-PCM": 83.3}, "range_over_the_methods_kJ_per_mol": 19.8, "that_range_as_percent_of_ωB97M-V's_barrier": 29, "by_ωB97M-V_it_runs": "from intermediate 2 to saddle 4", "its_parts_by_ωB97M-V_kJ_per_mol": {"energy_in_a_vacuum": 77.6, "the_continuum": -3.2, "zero_point_energy": -5.5, "thermal_enthalpy": -1.1, "minus_T_times_entropy": 1.4}, "the_same_rise_by_the_structures'_B3LYP-D4_kJ_per_mol": 62.6}, "rates": [{"celsius": 25, "barrier_by_ωB97M-V_kJ_per_mol": 69.2, "log10_of_the_rate_per_second_with_1_mol_per_L_of_etchant": {"ωB97M-V": 0.7, "PBE0-D3(BJ)": 1.7, "r²SCAN-D4": 1.7, "LC-ωPBE-D3(BJ)": 0.6, "ωB97M-V in C-PCM": -1.8}}, {"celsius": 80, "barrier_by_ωB97M-V_kJ_per_mol": 69.5, "log10_of_the_rate_per_second_with_1_mol_per_L_of_etchant": {"ωB97M-V": 2.6, "PBE0-D3(BJ)": 3.4, "r²SCAN-D4": 3.4, "LC-ωPBE-D3(BJ)": 2.5, "ωB97M-V in C-PCM": 0.5}}], "another_path": {"mechanism": "binding first: the metal takes a new group, beside its waters or in place of one, and the bond breaks afterwards", "points": ["the reactants' complex", "saddle 1", "intermediate 1", "saddle 2", "intermediate 2", "saddle 3", "intermediate 3", {"point": "saddle 5", "what": "Between the two ends of its descents, H20 moves from O13 to O5 and H21 moves from O1 to O13.", "unstable_mode_per_cm": "658i", "that_mode_mostly_changes": ["O5–H20", "O13–H20", "O1–H21"], "free_energy_at_25_C_kJ_per_mol": {"ωB97M-V": -43.5, "PBE0-D3(BJ)": -20.8, "r²SCAN-D4": -51.3, "LC-ωPBE-D3(BJ)": -41.1, "ωB97M-V in C-PCM": -73.3}, "energy_without_thermal_terms_by_ωB97M-V_kJ_per_mol": -145.5, "centre": "Hf6", "centre's_charge": 1.77, "centre's_neighbours": [{"atoms": "Hf6–O5", "group": "OH(Ti), which leaves", "length_ang": 2.351, "bond_order": 0.3, "charge": -0.78, "hydrogen_bonds_accepted": 1}, {"atoms": "Hf6–O7", "group": "OH", "length_ang": 2.089, "bond_order": 0.62, "charge": -0.89, "hydrogen_bonds_accepted": 1, "angle_from_the_leaving_atom": 82}, {"atoms": "Hf6–O8", "group": "OH", "length_ang": 2.027, "bond_order": 0.81, "charge": -0.89, "hydrogen_bonds_accepted": 0, "angle_from_the_leaving_atom": 176}, {"atoms": "Hf6–F10", "group": "F", "length_ang": 2.031, "bond_order": 0.6, "charge": -0.62, "hydrogen_bonds_accepted": 0, "angle_from_the_leaving_atom": 79}, {"atoms": "Hf6–F11", "group": "F", "length_ang": 2.03, "bond_order": 0.61, "charge": -0.62, "hydrogen_bonds_accepted": 0, "angle_from_the_leaving_atom": 85}, {"atoms": "Hf6–O14", "group": "OH", "length_ang": 2.095, "bond_order": 0.61, "charge": -0.87, "hydrogen_bonds_accepted": 1, "angle_from_the_leaving_atom": 90}], "other_changing_bonds": [{"atoms": "O1–H21", "length_ang": 1.402, "bond_order": 0.27}, {"atoms": "O5–H20", "length_ang": 1.29, "bond_order": 0.34}, {"atoms": "O13–H20", "length_ang": 1.148, "bond_order": 0.48}, {"atoms": "O13–H21", "length_ang": 1.077, "bond_order": 0.57}]}, {"point": "intermediate 4", "what": "an intermediate with the bond whole, and a new group other than water on the metal", "molecules": "HfTiH₉O₈F₂⁻ + 2 H₂O", "free_energy_at_25_C_kJ_per_mol": {"ωB97M-V": -62.5, "PBE0-D3(BJ)": -42.2, "r²SCAN-D4": -67.4, "LC-ωPBE-D3(BJ)": -51.7, "ωB97M-V in C-PCM": -99.7}, "energy_without_thermal_terms_by_ωB97M-V_kJ_per_mol": -164.5, "centre": "Hf6", "centre's_charge": 1.77, "centre's_neighbours": [{"atoms": "Hf6–O5", "group": "OH₂(Ti), which leaves", "length_ang": 2.461, "bond_order": 0.24, "charge": -0.7, "hydrogen_bonds_accepted": 0}, {"atoms": "Hf6–O7", "group": "OH", "length_ang": 2.009, "bond_order": 0.84, "charge": -0.9, "hydrogen_bonds_accepted": 0, "angle_from_the_leaving_atom": 80}, {"atoms": "Hf6–O8", "group": "OH", "length_ang": 2.096, "bond_order": 0.64, "charge": -0.89, "hydrogen_bonds_accepted": 1, "angle_from_the_leaving_atom": 86}, {"atoms": "Hf6–F10", "group": "F", "length_ang": 2.076, "bond_order": 0.52, "charge": -0.62, "hydrogen_bonds_accepted": 1, "angle_from_the_leaving_atom": 83}, {"atoms": "Hf6–F11", "group": "F", "length_ang": 1.986, "bond_order": 0.7, "charge": -0.57, "hydrogen_bonds_accepted": 0, "angle_from_the_leaving_atom": 178}, {"atoms": "Hf6–O14", "group": "OH", "length_ang": 2.102, "bond_order": 0.61, "charge": -0.88, "hydrogen_bonds_accepted": 1, "angle_from_the_leaving_atom": 82}]}, {"point": "saddle 6", "what": "Between the two ends of its descents, Hf6–O5 breaks.", "unstable_mode_per_cm": "85i", "that_mode_mostly_changes": ["O5–Hf6"], "free_energy_at_25_C_kJ_per_mol": {"ωB97M-V": -46.3, "PBE0-D3(BJ)": -19.8, "r²SCAN-D4": -43.3, "LC-ωPBE-D3(BJ)": -36.5, "ωB97M-V in C-PCM": -66.7}, "energy_without_thermal_terms_by_ωB97M-V_kJ_per_mol": -147.3, "centre": "Hf6", "centre's_charge": 1.83, "centre's_neighbours": [{"atoms": "Hf6–O5", "group": "OH₂(Ti), which leaves", "length_ang": 2.952, "bond_order": 0.08, "charge": -0.72, "hydrogen_bonds_accepted": 0}, {"atoms": "Hf6–O7", "group": "OH", "length_ang": 1.989, "bond_order": 0.89, "charge": -0.85, "hydrogen_bonds_accepted": 0, "angle_from_the_leaving_atom": 173}, {"atoms": "Hf6–O8", "group": "OH", "length_ang": 2.06, "bond_order": 0.68, "charge": -0.91, "hydrogen_bonds_accepted": 1, "angle_from_the_leaving_atom": 62}, {"atoms": "Hf6–F10", "group": "F", "length_ang": 2.029, "bond_order": 0.59, "charge": -0.58, "hydrogen_bonds_accepted": 1, "angle_from_the_leaving_atom": 83}, {"atoms": "Hf6–F11", "group": "F", "length_ang": 2.032, "bond_order": 0.59, "charge": -0.59, "hydrogen_bonds_accepted": 1, "angle_from_the_leaving_atom": 84}, {"atoms": "Hf6–O14", "group": "OH", "length_ang": 2.068, "bond_order": 0.66, "charge": -0.87, "hydrogen_bonds_accepted": 1, "angle_from_the_leaving_atom": 75}]}, "the products' complex"], "barrier_at_25_C_kJ_per_mol": {"ωB97M-V": 70.7, "PBE0-D3(BJ)": 81.4, "r²SCAN-D4": 74.8, "LC-ωPBE-D3(BJ)": 71.7, "ωB97M-V in C-PCM": 93.6}}, "net_reaction": {"about": "That bond's reaction with the neutral reagent, between separate molecules in the continuum with no explicit water, each at 1 mol/L but for water, which is pure. Against eight measured equilibria, ωB97M-V's net reactions are 28 kJ/mol (109%) too favourable for the four in which HF replaces a borate's OH, and 6 (47%) off on average for the rest. Against the NBS tables (Wagman et al., J. Phys. Chem. Ref. Data 11, Suppl. 2, 1982), ωB97M-V in SMD hydrates a lone HF 14 kJ/mol (43%) too weakly, and a water 4 kJ/mol (16%) too strongly, which by itself makes the side with HF too high.", "smiles": "F + [OH][Ti]([OH])([OH])[O][Hf]([OH])([OH])[OH] >> [OH][Hf]([OH])([OH])[F] + [OH][Ti]([OH])([OH])[OH]", "free_energy_at_25_C_kJ_per_mol": {"ωB97M-V": -40.9, "PBE0-D3(BJ)": -37.7, "r²SCAN-D4": -40.8, "LC-ωPBE-D3(BJ)": -43.0, "CCSD(T)": -28.3, "ωB97M-V in C-PCM": -39.4}, "energy_without_thermal_terms_by_ωB97M-V_kJ_per_mol": -20.8}, "other_saddles_or_held_points": {"about": "These are the structures' own B3LYP-D4 energies, with no thermal terms, above the reactants' complex. None is on the paths above.", "list": [{"between": ["the products' complex", "intermediate 2"], "is_a_saddle": true, "energy_kJ_per_mol": 14.3, "changing_bonds_ang": ["O–Hf 3.32"]}]}, "starts_in_the_search": 9316, "series": ["Hf(OH)₃ bound to a metal through O, in which what changes is the group that leaves", "Hf(OH)₃–OTi(OH)₃ with each etchant"], "structures_ang": {"the separate cluster": ["O -1.868 -0.733 -0.829", "Ti -1.144 0.907 -1.167", "O -2.305 2.249 -0.706", "O -0.776 1.115 -2.953", "O 0.347 0.923 -0.173", "Hf 1.248 -0.377 1.048", "O 1.393 0.320 2.903", "O 3.083 -0.868 0.492", "O -0.031 -1.913 0.957", "H -1.356 -1.322 -0.225", "H -2.682 2.378 0.179", "H -0.194 0.531 -3.464", "H 0.647 0.546 3.477", "H 3.427 -0.907 -0.412", "H 0.211 -2.847 0.873"], "the reactants' complex": ["O 0.408 -2.755 1.630", "Ti 1.257 -2.464 0.066", "O 0.007 -2.637 -1.324", "O 2.646 -3.666 -0.080", "O 1.762 -0.775 -0.068", "Hf 1.012 1.047 -0.590", "O 1.461 1.098 -2.537", "O -0.405 2.781 -0.869", "O 2.537 2.204 -0.001", "F -1.064 -0.846 2.417", "F -1.999 2.706 1.021", "O -0.896 -0.069 -1.175", "O -2.825 0.166 0.673", "O 0.057 1.184 1.429", "H -0.195 -2.023 1.991", "H -0.615 -3.381 -1.344", "H 3.453 -3.487 -0.589", "H 0.932 0.851 -3.306", "H -0.829 2.845 -1.739", "H 2.807 2.419 0.902", "H -1.146 2.840 -0.157", "H -1.662 -0.008 -0.531", "H -0.725 -1.036 -1.316", "H -2.664 1.129 0.828", "H -2.289 -0.278 1.376", "H -0.314 0.335 1.846", "H -0.712 1.821 1.448"], "saddle 1": ["O -1.385 -2.827 -0.413", "Ti -0.905 -1.346 -1.363", "O -2.175 -1.521 -2.732", "O 0.944 -1.766 -1.604", "O -1.059 -0.053 -0.157", "Hf 0.067 0.892 1.278", "O 1.485 2.131 2.024", "O -1.018 2.744 0.493", "O 1.876 0.194 -0.008", "F -0.867 -2.787 2.134", "F 0.776 2.236 -1.146", "O 0.678 -0.971 2.234", "O -1.247 0.974 2.787", "O -0.253 0.462 -2.729", "H -1.219 -2.860 0.573", "H -2.249 -0.801 -3.376", "H 1.223 -2.642 -1.296", "H 2.293 2.434 1.591", "H -0.416 2.852 -0.304", "H 1.644 -0.591 -0.581", "H 1.854 0.960 -0.629", "H -0.025 -1.804 2.208", "H 1.540 -1.320 1.959", "H -0.921 3.544 1.035", "H -1.209 0.454 3.601", "H 0.396 0.241 -3.414", "H 0.170 1.172 -2.167"], "intermediate 1": ["O 0.550 2.946 -2.417", "Ti 0.571 1.405 -1.406", "O 0.884 -0.139 -2.403", "O 1.893 1.563 -0.132", "O -0.962 1.083 -0.640", "Hf -2.138 -0.510 0.079", "O -3.218 -0.681 -1.610", "O -0.481 -1.825 -0.760", "O -2.866 -2.199 0.922", "F -3.306 0.770 1.082", "F 1.031 -2.211 1.250", "O -0.720 -0.442 1.867", "O 0.626 1.867 2.304", "O 3.059 -0.666 0.819", "H -0.264 3.399 -2.685", "H 1.665 -0.265 -2.963", "H 2.359 0.743 0.200", "H -3.156 -0.104 -2.383", "H 0.061 -1.366 -1.449", "H -2.560 -2.731 1.667", "H 0.168 -2.077 -0.029", "H 0.009 -1.125 1.765", "H -0.266 0.423 2.052", "H 0.043 2.642 2.304", "H 1.093 1.897 1.434", "H 3.621 -1.096 0.158", "H 2.303 -1.302 0.977"], "saddle 2": ["O 0.030 -2.335 -2.637", "Ti 1.231 0.767 -1.145", "O 2.439 1.971 -0.368", "O -0.177 1.667 -1.844", "O 0.643 -0.254 0.136", "Hf -1.037 -0.859 1.203", "O -0.641 -2.853 1.210", "O -0.217 -0.786 3.063", "O 1.978 -0.366 -2.437", "F -2.984 -0.918 1.709", "F -2.256 0.952 -0.532", "O -1.241 1.377 1.754", "O 1.091 2.730 1.937", "O -1.842 -1.533 -0.859", "H 0.411 -3.177 -2.345", "H 2.752 2.741 -0.869", "H -1.054 1.458 -1.395", "H -0.174 -3.272 1.945", "H 0.186 -1.566 3.465", "H 2.232 -0.018 -3.307", "H 0.779 -1.692 -2.611", "H -1.682 1.659 0.917", "H -0.383 1.880 1.820", "H 1.590 2.407 2.702", "H 1.642 2.492 1.152", "H -1.152 -1.827 -1.516", "H -2.163 -0.646 -1.149"], "intermediate 2": ["O 1.993 -0.033 -1.642", "Ti 0.193 -0.218 -2.075", "O -0.519 1.454 -2.292", "O 0.022 -1.160 -3.666", "O -0.599 -1.063 -0.767", "Hf -1.057 -1.057 1.266", "O 0.907 -1.506 1.774", "O -2.906 -0.174 0.825", "O 2.833 -2.020 0.006", "F -1.523 -0.926 3.235", "F -1.686 -2.956 1.173", "O 2.114 1.647 0.506", "O -2.273 2.139 -0.287", "O -0.347 1.099 1.362", "H 2.389 -0.776 -1.111", "H -1.182 1.791 -1.641", "H -0.263 -2.086 -3.688", "H 1.293 -1.286 2.632", "H -3.562 -0.051 1.524", "H 3.679 -1.834 0.440", "H 2.136 -1.844 0.704", "H 2.127 1.119 -0.333", "H 2.191 2.572 0.227", "H -2.926 2.847 -0.185", "H -2.685 1.300 0.077", "H -0.937 1.708 0.861", "H 0.588 1.314 1.075"], "saddle 3": ["O -0.476 -2.602 0.188", "Ti 0.977 -1.550 -0.153", "O 1.935 -2.726 -1.245", "O 2.035 -1.802 1.378", "O 0.157 0.086 0.524", "Hf -1.838 0.736 0.725", "O -0.817 2.775 0.420", "O -2.588 -1.133 1.098", "O 0.089 -0.834 -2.070", "F -1.615 1.124 2.706", "F -3.539 1.826 0.730", "O 2.568 -0.057 -0.871", "O 1.638 2.006 0.474", "O -1.996 0.513 -1.332", "H -0.143 -1.555 -2.673", "H -1.300 -2.177 0.547", "H 1.707 -1.401 2.197", "H 0.197 2.666 0.462", "H -2.828 -1.406 1.995", "H 0.886 0.971 0.575", "H -1.056 3.494 1.025", "H 2.542 -2.483 -1.958", "H 2.386 0.828 -0.438", "H 2.081 2.147 1.323", "H -0.763 -0.316 -1.896", "H 2.490 0.098 -1.825", "H -2.730 0.771 -1.905"], "intermediate 3": ["O -0.560 1.715 1.842", "Ti -1.773 1.040 0.096", "O -2.065 2.534 -0.571", "O -3.216 0.874 1.350", "O 0.199 0.779 -0.608", "Hf 1.570 -0.721 -1.286", "O 1.141 -1.890 0.367", "O 3.133 0.173 -0.315", "O -1.246 -1.147 1.221", "F 1.906 0.322 -2.994", "F 2.449 -2.311 -2.158", "O -2.388 -0.191 -1.295", "O 2.079 1.169 2.017", "O -0.362 -1.431 -2.261", "H -0.948 1.475 2.697", "H -1.209 -0.976 -1.899", "H -3.825 1.624 1.395", "H 1.286 -2.844 0.415", "H 3.683 0.850 -0.733", "H 2.249 0.494 2.691", "H 2.481 0.805 1.184", "H -0.355 -1.488 0.921", "H -2.855 0.224 -2.035", "H 0.406 1.470 1.891", "H -1.886 -1.806 0.916", "H 0.635 1.645 -0.580", "H -0.532 -2.385 -2.265"], "saddle 4": ["O 1.369 1.694 -1.164", "Ti 2.141 0.704 0.187", "O 3.721 1.516 0.678", "O 2.504 -0.939 -0.460", "O 1.012 0.540 1.573", "Hf -1.100 -1.866 0.709", "O -1.234 -0.476 -0.767", "O 0.539 -2.684 -0.263", "O -1.205 2.404 -0.456", "F -0.225 -2.294 2.473", "F -2.401 -0.743 1.841", "O 0.273 -0.066 -2.944", "O -1.316 1.714 2.197", "O -2.438 -3.294 0.331", "H 1.031 1.155 -1.927", "H 3.871 1.902 1.555", "H 1.780 -1.642 -0.408", "H -1.395 0.475 -0.619", "H 0.923 -3.503 0.083", "H -1.582 3.092 -1.024", "H -0.258 2.312 -0.720", "H -0.313 0.295 -3.626", "H -0.330 -0.318 -2.189", "H -1.405 2.102 1.297", "H -1.831 0.879 2.150", "H 0.172 1.008 1.844", "H -2.304 -3.967 -0.352"], "the products' complex": ["O -1.151 0.009 2.801", "Ti -1.544 1.130 1.299", "O -2.569 2.297 1.874", "O -2.446 -0.243 0.308", "O 0.481 1.696 1.385", "Hf 1.289 -0.857 -1.852", "O -0.239 -1.626 -0.363", "O 1.846 0.570 -0.403", "O -1.233 1.992 -0.644", "F 2.372 -2.331 -0.970", "F 0.642 -2.189 -3.237", "O 2.758 -0.223 -3.102", "O 0.428 -2.052 2.193", "O -0.266 0.432 -2.418", "H -1.642 0.106 3.629", "H 3.333 0.541 -2.961", "H -3.075 0.009 -0.384", "H 0.055 -1.877 0.557", "H 2.745 0.927 -0.401", "H 0.897 1.479 2.233", "H 0.074 -2.875 2.561", "H -0.725 2.817 -0.673", "H -1.109 -1.156 -0.241", "H -0.173 -1.330 2.532", "H -0.837 1.375 -1.368", "H 1.068 1.243 0.644", "H -0.980 0.135 -2.998"], "saddle 5": ["O -0.825 1.640 2.209", "Ti -1.595 1.308 0.394", "O -1.720 2.857 -0.185", "O -3.385 0.975 0.924", "O 0.502 0.938 -0.321", "Hf 1.565 -0.825 -1.457", "O 1.211 -1.823 0.344", "O 2.582 -2.247 -2.483", "O -1.180 -1.001 1.149", "F 1.493 0.581 -2.920", "F 3.273 -0.025 -0.708", "O -1.996 0.261 -1.442", "O 1.553 1.200 1.845", "O -0.300 -1.534 -2.097", "H -0.961 2.544 2.530", "H -2.893 -0.103 -1.487", "H -3.549 0.093 1.292", "H 1.846 -1.764 1.071", "H 3.542 -2.357 -2.474", "H 1.185 1.049 0.768", "H 0.556 1.397 2.201", "H -1.187 -1.014 2.117", "H -1.355 -0.489 -1.719", "H 1.826 0.333 2.190", "H -0.271 -1.335 0.888", "H 0.705 1.737 -0.836", "H -0.623 -2.394 -1.794"], "intermediate 4": ["O -0.732 -0.382 2.360", "Ti -1.866 0.453 1.120", "O -1.644 2.291 0.873", "O -3.419 0.484 2.094", "O 0.185 0.486 -0.030", "Hf 1.244 -1.538 -0.948", "O 0.713 -2.230 0.861", "O 3.042 -0.735 -0.230", "O 0.164 1.933 -2.282", "F 1.558 -0.321 -2.601", "F 2.033 -3.204 -1.687", "O -2.378 -0.503 -0.316", "O 2.279 1.185 1.454", "O -0.671 -1.823 -1.766", "H -1.114 -0.630 3.216", "H -2.328 2.876 1.233", "H -4.192 -0.061 1.877", "H 0.211 -1.692 1.511", "H 3.662 -0.315 -0.844", "H 0.874 0.873 0.585", "H 2.698 0.450 0.918", "H -0.694 1.903 -2.731", "H -1.740 -1.036 -0.902", "H 2.188 0.830 2.351", "H 0.673 1.170 -2.640", "H 0.094 1.133 -0.784", "H -0.840 -1.597 -2.691"], "saddle 6": ["O -2.057 0.509 1.421", "Ti -0.255 -1.094 2.076", "O 1.006 -2.157 2.312", "O -1.705 -2.033 2.901", "O 0.780 0.094 0.582", "Hf -0.048 1.133 -2.054", "O -0.498 2.031 -3.770", "O 0.541 2.489 -0.619", "O -0.998 -1.958 0.181", "F -1.878 1.194 -1.180", "F 1.894 0.817 -2.562", "O 3.122 -0.549 -0.544", "O 0.033 0.288 3.361", "O -0.361 -0.909 -2.144", "H -1.941 1.332 1.918", "H 0.785 1.077 0.559", "H -2.544 -1.546 2.893", "H -1.392 2.290 -4.037", "H 1.377 2.966 -0.724", "H 1.676 -0.205 0.267", "H 0.840 0.236 3.892", "H -0.764 -1.546 -0.709", "H 2.834 -0.128 -1.383", "H -2.025 0.776 0.475", "H -1.949 -2.142 0.162", "H 3.198 -1.494 -0.748", "H 0.329 -1.472 -2.525"]}, "run_times": ["search by a learned potential (OrbMol-v2) plus a model of solvation (27 atoms): 848 s on 32 vCPUs (AMD EPYC).", "convergence of saddles, with the descents to their ends, by B3LYP-D4 in C-PCM water, in PySCF, 18 runs (27 atoms): 598 to 1,452 s each on 16 vCPUs (AMD EPYC, Intel Xeon).", "relaxation of the lowest candidates by B3LYP-D4 in C-PCM water, in PySCF, 11 runs (27 atoms): 170 to 1,127 s each on 16 vCPUs (AMD EPYC, Intel Xeon).", "search by a learned potential (OrbMol-v2) plus a model of solvation, 5 runs (12 to 27 atoms): 138 to 2,598 s each on 16 vCPUs (AMD EPYC, Intel Xeon).", "vibrations by B3LYP-D4 in C-PCM water, in PySCF, 14 runs (27 atoms): 703 to 1,520 s each on 32 vCPUs (AMD EPYC, Intel Xeon).", "def2-TZVPD single points in PySCF, in four functionals in SMD water, and in ωB97M-V also in C-PCM and a vacuum, 24 runs (27 atoms): 789 to 1,331 s each on 8 vCPUs (AMD EPYC, Intel Xeon).", "relaxation of the lowest candidates by B3LYP-D4 in C-PCM water, in PySCF (15 atoms): 402 s on 8 vCPUs (AMD EPYC).", "vibrations by B3LYP-D4 in C-PCM water, in PySCF (15 atoms): 291 s on 16 vCPUs (AMD EPYC).", "relaxation of the lowest candidates by B3LYP-D4 in C-PCM water, in PySCF, 7 runs (2 to 12 atoms): 12 to 163 s each on 4 vCPUs (AMD EPYC, Intel Xeon).", "vibrations by B3LYP-D4 in C-PCM water, in PySCF, 6 runs (2 to 12 atoms): 7 to 189 s each on 4 vCPUs (AMD EPYC, Intel Xeon).", "def2-TZVPD single points in PySCF, in four functionals in SMD water, and in ωB97M-V also in C-PCM and a vacuum, 6 runs (2 to 15 atoms): 11 to 502 s each on 4 vCPUs (AMD EPYC, Intel Xeon).", "search by a learned potential (OrbMol-v2) plus a model of solvation, 3 runs (2 to 9 atoms): 11 to 249 s each on 4 vCPUs (AMD EPYC, Intel Xeon)."]}